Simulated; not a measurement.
{"formula": "BaLaCuO3", "space_group": "Cmcm", "property": "band gap under pressure", "method": {"name": "r²SCAN, from cells of slightly less and more volume with the shape and atoms relaxed, at 0 K", "program": "dft", "known_error": "In our tests of r²SCAN on nine mostly stiff crystals without moments, the gap's dE/d ln V was on average 1.0 eV from the measured one and its dE/dP 7 meV per GPa, though a soft crystal's error per GPa can be many times that."}, "notes": ["The remaining notes are on the crystal's structure and ground state.", "r²SCAN binds monovalent Cu in oxides too weakly against divalent Cu and the metal, by about 0.1 eV for each Cu atom in our test against measurement. So it makes Cu₂O unstable against CuO and Cu, though the real one is stable.", "r²SCAN puts Cu's and Ag's filled d levels too high, so such a compound's gap is typically 0.8 to 1.5 eV too narrow, and can close."], "caution": "Some of these results are doubtful; see the notes after them.", "structure": {"cell": {"a": 3.969, "b": 13.533, "c": 8.491}, "sites": [["Ba", "4c", 0, 0.3051, 0.25], ["La", "4a", 0, 0, 0], ["Cu", "4c", 0, 0.6123, 0.25], ["O", "4c", 0, 0.9215, 0.25], ["O", "8f", 0, 0.3862, 0.5395]], "relaxed_in": "r²SCAN", "starting_structure": "a calculated one from the Alexandria database"}, "values": {"gap_slope_with_pressure_meV_per_GPa": 33.6, "gap_slope_with_log_volume_eV": -1.56, "least_direct_gap_slope_with_log_volume_eV": -0.97, "hydrostatic_bulk_modulus_GPa": 46.4}, "ground_state": {"method": "r²SCAN", "program": "dft", "energy_above_hull_meV_per_atom": 41, "band_gap_eV": 2.62, "magnetic_order": "none"}, "notes_on_the_results": {"notes": ["With 2% less and more volume (steps of 0.02 in ln V), and the shape and atoms relaxed, the pressure changes by +0.98 and −0.87 GPa, which is a bulk modulus of 46.4 GPa. Each 1% of volume changes a by 0.25%, b by 0.68% and c by 0.07%.", "The r²SCAN gap changes by +32 meV when squeezed and by −31 meV when stretched, so dE/d ln V is −1.56 eV and dE/dP is 33.6 meV per GPa.", "The least direct gap changes by +20 meV when squeezed and by −19 meV when stretched, so its dE/d ln V is −0.97 eV and its dE/dP is 21.0 meV per GPa.", "In this method a strain lowers the structure's energy, so it is mechanically unstable, and these results are for it with its symmetry kept.", "A slope of under 1 eV in the volume is within the method's error, so even its sign is unsure."]}, "run_times": {"this_property": ["r²SCAN relaxation in a fixed cell, 6 runs (12 atoms, 192 k-points): from 8 s (1 step) to 18 s (5 steps) on 16 vCPUs (AMD EPYC), summing to 82 s.", "r²SCAN single point with band energies, 3 runs (12 atoms, 48 k-points, bands at 30 k-points): 15 s each on 4 vCPUs (AMD EPYC), summing to 45 s.", "Together these used 25 vCPU-minutes."]}}